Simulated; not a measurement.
{"subject": "Diffusion of Ti along the Σ13 (320)[001] symmetric tilt boundary of Cu (fcc)", "series": ["Solutes and the host's own atoms diffusing along the Σ13 (320)[001] symmetric tilt boundary of Cu (fcc), in which the moving element changes", "Diffusion of Ti along grain boundaries of Cu (fcc), in which the boundary changes", "Diffusion of Ti along the Σ13 (320)[001] symmetric tilt boundary of metals, in which the host changes"], "method": "Plane-wave PAW r²SCAN, at a cutoff of 450 eV, with no spin–orbit coupling, zero-point energy, tunnelling or entropy. The periodic cell has 150 sites and one defect, 8.4 Å from its images. Its size is fixed, as are the atoms at its second boundary, 12.6 Å away. The perfect crystal's cell has 108 sites, and meshes that are about as dense. A learned potential proposed the defect's forms and the hops between them, some of several atoms at once, within about 4.5 Å of the boundary. An optimiser of ours then relaxed on r²SCAN's forces the forms that might be lowest, and the forms and saddles of the lowest routes, aiming at 0.03 eV/Å, on 6 k-points and with a Gaussian smearing of 0.25 eV. It passed by those of the host's hops that the potential, corrected by the case's DFT results, put about 0.3 eV or more under their route's top. Hops in which atoms pass from site to site in a ring round the cell were left out. Each relaxed hop was traced from end to end, in steps that move no atom by more than about 1 Å, so a short one may have no points but its ends and its top. No frequencies were calculated. Each energy is a single point on 35 k-points, with a search for lower electronic states, extrapolated from a smearing of 0.15 eV. There the program solves a few k-points and interpolates to the rest, and the search's trials take a coarser mesh. The other methods are such single points on r²SCAN's deciding structures, on 35 k-points, scaled to their own volume of Cu: PBEsol (360 eV, lengths × 0.9964) and RPBE (360 eV, lengths × 1.0269). Lengths, charges and moments are r²SCAN's. A route is a chain of hops that carries Ti on without end, at least partly along the named direction, and its migration barrier is its highest point over that defect's lowest form. A guest and its vacancy or extra atom travel together, within about half the cell's width, so routes on which they part are left out. Each activation energy counts from the lowest state in its own cell, so where the boundary binds the mover it can have a higher one than the crystal and still carry more. An activation energy adds the cost of forming that defect from the lowest state of Ti in the same cell, with the host's atoms taken from or given to the perfect crystal.", "known_errors": "In random cases without a gap, a second search, twice as hard and on another potential, changed the easiest direction's value by 0.03 eV on average (2% of the mean value), and by over 0.1 eV in 4 of 32, and the other direction's by 0.02 eV on average (1% of the mean value), and by over 0.1 eV in 3 of 32. In tests, mostly of metals' grain boundaries, a new search in a cell of about twice the area changed the easiest direction's value by 0.15 eV on average (8% of the mean value), and by over 0.1 eV in 7 of 12, and the other direction's by 0.13 eV on average (6% of the mean value), and by over 0.1 eV in 3 of 11. One ordered boundary or interface at 0 K isn't a real one, which is more disordered and has many routes.", "lab_check": "This sort missed its lab check, of activation energies in metals. Differences between guests in one metal were off by 0.41 eV, or 148% of their measured size. Differences between metals' self-diffusion were off by 0.50 eV, or 54% of their measured size. Most guests' measurements are of the triple product, which includes segregation, and were compared with the route's top over the guest in the perfect crystal. The median of three of our higher-energy boundaries stood for a polycrystal. Each was taken in its easiest direction, though a real polycrystal needs the harder ones too.", "clean_boundary": {"method": "r²SCAN", "crystal": "fcc", "sigma": 13, "disorientation_deg": 22.62, "energy_J_m2": 0.842, "excess_volume_A": 0.23, "work_of_separation_J_m2": 3.01, "roomiest_hole_radius_A": 1.97, "roomiest_hole_radius_in_the_bulk_A": 1.79, "repeat_in_coincidence_cells": 1, "found_by": "A search of 3,648 trials on interatomic potentials, ranked by the learned PET-MAD, varied the grains' slide, the boundary's number of atoms and its repeat, at the crystal's composition. r²SCAN relaxed the lowest candidates, and this is the lowest of those that ended soundly, or the simplest that ties with it. Another form lies within 3% of its energy."}, "doubts": ["Some of these results are doubtful; see the notes after them."], "in_the_perfect_crystal": [{"defect": "Ti on a site", "searched": {"PET-MAD": {"starts": 5, "forms": 1}, "r²SCAN": {"forms": 1}}, "forms": [{"form": "A", "Ti": {"neighbours_A": {"Cu": [2.57, 2.57, 2.57, 2.57, 2.57, 2.57, 2.57, 2.57, 2.57, 2.57, 2.57, 2.58]}, "next_atom_beyond_those_A": 3.57, "Voronoi_volume_A3": 12.0, "from_the_nearest_Cu_site_A": 0.0, "Bader_charge_e": 1.39, "moment_muB": 0.0}, "over_the_lowest_form_eV": {"r²SCAN": 0.0}}], "lowest_form_over_the_lowest_state_of_Ti_here_eV": {"r²SCAN": 0.0, "PBEsol": 0.0, "RPBE": 0.0}}, {"defect": "Ti in place of Cu, with one Cu vacancy", "searched": {"PET-MAD": {"starts": 20, "forms": 7, "paths": 17}, "r²SCAN": {"forms": 7, "paths": 2, "further_tops_looked_at": 5}}, "forms": [{"form": "A", "Ti": {"neighbours_A": {"Cu": [2.57, 2.57, 2.57, 2.57, 2.57, 2.57, 2.57, 2.57, 2.58, 2.58, 2.58, 2.58]}, "next_atom_beyond_those_A": 3.56, "Voronoi_volume_A3": 12.1, "from_the_nearest_Cu_site_A": 0.0, "Bader_charge_e": 1.39, "moment_muB": 0.0}, "emptiest_Cu_site_before_it_was_emptied": {"neighbours_A": {"Cu": [2.53, 2.53, 2.53, 2.53, 2.53, 2.53, 2.53, 2.53, 2.53, 2.53, 2.53, 2.53]}, "next_atom_beyond_those_A": 3.58, "Voronoi_volume_A3": 11.4}, "nearest_atom_to_that_site_now_A": 2.48, "Ti_to_that_A": 6.69, "over_the_lowest_form_eV": {"r²SCAN": 0.0}}, {"form": "B", "Ti": {"neighbours_A": {"Cu": [2.52, 2.53, 2.53, 2.53, 2.56, 2.56, 2.63, 2.63, 2.63, 2.63, 2.67]}, "next_atom_beyond_those_A": 3.39, "Voronoi_volume_A3": 13.3, "from_the_nearest_Cu_site_A": 0.17, "Bader_charge_e": 1.39, "moment_muB": 0.0}, "emptiest_Cu_site_before_it_was_emptied": {"neighbours_A": {"Cu": [2.53, 2.53, 2.53, 2.53, 2.53, 2.53, 2.53, 2.53, 2.53, 2.53, 2.53, 2.53]}, "next_atom_beyond_those_A": 3.58, "Voronoi_volume_A3": 11.4}, "nearest_atom_to_that_site_now_A": 2.36, "Ti_to_that_A": 2.36, "over_the_lowest_form_eV": {"r²SCAN": 0.01}}, {"form": "C", "Ti": {"neighbours_A": {"Cu": [2.57, 2.57, 2.57, 2.57, 2.57, 2.57, 2.57, 2.57, 2.57, 2.57, 2.58, 2.58]}, "next_atom_beyond_those_A": 3.56, "Voronoi_volume_A3": 12.0, "from_the_nearest_Cu_site_A": 0.0, "Bader_charge_e": 1.38, "moment_muB": 0.0}, "emptiest_Cu_site_before_it_was_emptied": {"neighbours_A": {"Cu": [2.53, 2.53, 2.53, 2.53, 2.53, 2.53, 2.53, 2.53, 2.53, 2.53, 2.53, 2.53]}, "next_atom_beyond_those_A": 3.58, "Voronoi_volume_A3": 11.4}, "nearest_atom_to_that_site_now_A": 2.49, "Ti_to_that_A": 5.65, "over_the_lowest_form_eV": {"r²SCAN": 0.05}}, {"form": "D", "Ti": {"neighbours_A": {"Cu": [2.56, 2.56, 2.57, 2.57, 2.57, 2.57, 2.57, 2.57, 2.57, 2.57, 2.57, 2.57]}, "next_atom_beyond_those_A": 3.56, "Voronoi_volume_A3": 12.0, "from_the_nearest_Cu_site_A": 0.01, "Bader_charge_e": 1.38, "moment_muB": 0.0}, "emptiest_Cu_site_before_it_was_emptied": {"neighbours_A": {"Cu": [2.53, 2.53, 2.53, 2.53, 2.53, 2.53, 2.53, 2.53, 2.53, 2.53, 2.53, 2.53]}, "next_atom_beyond_those_A": 3.58, "Voronoi_volume_A3": 11.4}, "nearest_atom_to_that_site_now_A": 2.49, "Ti_to_that_A": 3.58, "over_the_lowest_form_eV": {"r²SCAN": 0.07}}], "lowest_form_over_the_lowest_state_of_Ti_here_eV": {"r²SCAN": 1.14, "PBEsol": 1.23, "RPBE": 0.98}, "main_hops": [{"hop": 1, "between_forms": ["B", "B"], "atoms_that_move_A": [["Ti", 2.19]], "Ti_at_the_top": {"neighbours_A": {"Cu": [2.41, 2.41, 2.41, 2.41, 2.75, 2.75, 2.75, 2.76]}, "next_atom_beyond_those_A": 3.28, "Voronoi_volume_A3": 14.9, "Bader_charge_e": 1.4, "moment_muB": 0.33}, "top_over_its_two_ends_eV": {"r²SCAN": [0.57, 0.57]}, "top_over_the_lowest_form_eV": {"r²SCAN": 0.57}}, {"hop": 2, "between_forms": ["D", "B"], "atoms_that_move_A": [["Cu", 2.42]], "Cu_at_the_top": {"neighbours_A": {"Cu": [2.33, 2.33, 2.35, 2.35, 2.67, 2.74, 2.76], "Ti": [2.69]}, "next_atom_beyond_those_A": 3.25, "Voronoi_volume_A3": 14.4, "Bader_charge_e": -0.02, "moment_muB": 0.0}, "top_over_its_two_ends_eV": {"r²SCAN": [0.67, 0.73]}, "top_over_the_lowest_form_eV": {"r²SCAN": 0.74}}], "lowest_route_in_any_direction": {"hops_in_a_repeat": 5, "repeat_A": 2.53, "highest_hop": 2, "migration_barrier_eV": {"r²SCAN": 0.74, "PBEsol": 0.74, "RPBE": 0.63}}}, {"defect": "Ti as an interstitial, or on a site beside an interstitial Cu atom", "not_calculated": "The learned potential put this defect's forms, and any routes that it found, over 1 eV above another's."}], "at_the_boundary": [{"defect": "Ti on a site", "searched": {"PET-MAD": {"starts": 26, "forms": 10}, "r²SCAN": {"forms": 1}}, "forms": [{"form": "A", "Ti": {"height_A": 0.0, "neighbours_A": {"Cu": [2.68, 2.68, 2.68, 2.68, 2.7, 2.7, 2.71, 2.71, 2.72, 2.72, 2.72, 2.79, 2.8]}, "next_atom_beyond_those_A": 3.53, "Voronoi_volume_A3": 14.0, "from_the_nearest_Cu_site_A": 0.02, "Bader_charge_e": 1.43, "moment_muB": -0.0}, "over_the_lowest_form_eV": {"r²SCAN": 0.0}}], "lowest_form_over_the_lowest_state_of_Ti_here_eV": {"r²SCAN": 0.0, "PBEsol": 0.0, "RPBE": 0.0}}, {"defect": "Ti in place of Cu, with one Cu vacancy", "searched": {"PET-MAD": {"starts": 207, "forms": 155, "paths": 239}, "r²SCAN": {"forms": 14, "paths": 10, "further_tops_looked_at": 5}}, "forms": [{"form": "A", "Ti": {"height_A": 1.28, "neighbours_A": {"Cu": [2.5, 2.6, 2.63, 2.68, 2.71, 2.71, 2.73, 2.75, 2.83, 2.84, 2.94, 2.99, 3.0, 3.04, 3.2]}, "next_atom_beyond_those_A": 3.72, "Voronoi_volume_A3": 14.3, "from_the_nearest_Cu_site_A": 0.56, "Bader_charge_e": 1.44, "moment_muB": 0.0}, "emptiest_Cu_site_before_it_was_emptied": {"height_A": 1.13, "neighbours_A": {"Cu": [2.27, 2.36, 2.41, 2.41, 2.45, 2.45, 2.51, 2.51, 2.53, 2.68]}, "next_atom_beyond_those_A": 3.32, "Voronoi_volume_A3": 11.3}, "nearest_atom_to_that_site_now_A": 1.84, "Ti_to_that_A": 2.01, "over_the_lowest_form_eV": {"r²SCAN": 0.0}}, {"form": "B", "Ti": {"height_A": 0.0, "neighbours_A": {"Cu": [2.65, 2.66, 2.66, 2.67, 2.68, 2.69, 2.7, 2.71, 2.71, 2.72, 2.74, 2.77, 2.79]}, "next_atom_beyond_those_A": 3.53, "Voronoi_volume_A3": 13.8, "from_the_nearest_Cu_site_A": 0.07, "Bader_charge_e": 1.42, "moment_muB": 0.0}, "emptiest_Cu_site_before_it_was_emptied": {"height_A": 1.13, "neighbours_A": {"Cu": [2.27, 2.36, 2.41, 2.41, 2.45, 2.45, 2.51, 2.51, 2.53, 2.68]}, "next_atom_beyond_those_A": 3.32, "Voronoi_volume_A3": 11.3}, "nearest_atom_to_that_site_now_A": 1.76, "Ti_to_that_A": 4.48, "over_the_lowest_form_eV": {"r²SCAN": 0.09}}, {"form": "C", "Ti": {"height_A": 0.09, "neighbours_A": {"Cu": [2.44, 2.5, 2.51, 2.53, 2.53, 2.54, 2.58, 2.6, 2.61, 2.75, 2.76]}, "next_atom_beyond_those_A": 3.25, "Voronoi_volume_A3": 12.6, "from_the_nearest_Cu_site_A": 0.21, "Bader_charge_e": 1.37, "moment_muB": -0.0}, "emptiest_Cu_site_before_it_was_emptied": {"height_A": 1.13, "neighbours_A": {"Cu": [2.27, 2.36, 2.41, 2.41, 2.45, 2.45, 2.51, 2.51, 2.53, 2.68]}, "next_atom_beyond_those_A": 3.32, "Voronoi_volume_A3": 11.3}, "nearest_atom_to_that_site_now_A": 1.88, "Ti_to_that_A": 2.31, "over_the_lowest_form_eV": {"r²SCAN": 0.76}}, {"form": "D", "Ti": {"height_A": 0.87, "neighbours_A": {"Cu": [2.36, 2.47, 2.51, 2.53, 2.56, 2.57, 2.6, 2.6, 2.63, 2.66, 2.74, 2.97]}, "next_atom_beyond_those_A": 3.35, "Voronoi_volume_A3": 12.2, "from_the_nearest_Cu_site_A": 0.42, "Bader_charge_e": 1.38, "moment_muB": -0.0}, "emptiest_Cu_site_before_it_was_emptied": {"height_A": 1.13, "neighbours_A": {"Cu": [2.27, 2.36, 2.41, 2.41, 2.45, 2.45, 2.51, 2.51, 2.53, 2.68]}, "next_atom_beyond_those_A": 3.32, "Voronoi_volume_A3": 11.3}, "nearest_atom_to_that_site_now_A": 1.82, "Ti_to_that_A": 4.04, "host_atoms_well_off_their_sites": 1, "over_the_lowest_form_eV": {"r²SCAN": 0.77}}, {"form": "E", "Ti": {"height_A": 1.12, "neighbours_A": {"Cu": [2.34, 2.42, 2.45, 2.5, 2.55, 2.57, 2.59, 2.61, 2.62, 2.73, 2.94]}, "next_atom_beyond_those_A": 3.52, "Voronoi_volume_A3": 12.3, "from_the_nearest_Cu_site_A": 0.24, "Bader_charge_e": 1.34, "moment_muB": -0.0}, "emptiest_Cu_site_before_it_was_emptied": {"height_A": 1.13, "neighbours_A": {"Cu": [2.27, 2.36, 2.41, 2.41, 2.45, 2.45, 2.51, 2.51, 2.53, 2.68]}, "next_atom_beyond_those_A": 3.32, "Voronoi_volume_A3": 11.3}, "nearest_atom_to_that_site_now_A": 1.79, "Ti_to_that_A": 3.53, "over_the_lowest_form_eV": {"r²SCAN": 0.97}}], "main_hops": [{"hop": 1, "between_forms": ["D", "E"], "atoms_that_move_A": [["Cu", 1.32]], "Cu_at_the_top": {"height_A": 0.31, "neighbours_A": {"Cu": [2.38, 2.42, 2.47, 2.51, 2.51, 2.68, 2.71, 2.79, 2.81, 2.96]}, "next_atom_beyond_those_A": 3.01, "Voronoi_volume_A3": 13.5, "Bader_charge_e": 0.05, "moment_muB": 0.0}, "top_over_its_two_ends_eV": {"r²SCAN": [0.24, 0.04]}, "top_over_the_lowest_form_eV": {"r²SCAN": 1.01}}, {"hop": 2, "between_forms": ["D", "one that isn't listed"], "atoms_that_move_A": [["Cu", 2.51], ["Cu", 2.0], ["Ti", 1.09]], "Ti_at_the_top": {"height_A": 0.76, "neighbours_A": {"Cu": [2.4, 2.48, 2.55, 2.56, 2.58, 2.58, 2.61, 2.63, 2.7, 2.72, 2.75, 2.94, 3.1]}, "next_atom_beyond_those_A": 3.5, "Voronoi_volume_A3": 12.6, "Bader_charge_e": 1.39, "moment_muB": -0.0}, "top_over_the_lowest_form_eV": {"r²SCAN": 1.04}}, {"hop": 3, "between_forms": ["A", "E"], "atoms_that_move_A": [["Cu", 1.99], ["Ti", 1.83], ["Cu", 0.81]], "Ti_at_the_top": {"height_A": 1.21, "neighbours_A": {"Cu": [2.38, 2.4, 2.49, 2.52, 2.54, 2.56, 2.57, 2.68, 2.73, 2.73, 2.83]}, "next_atom_beyond_those_A": 3.42, "Voronoi_volume_A3": 12.6, "Bader_charge_e": 1.35, "moment_muB": 0.0}, "top_over_its_two_ends_eV": {"r²SCAN": [1.04, 0.07]}, "top_over_the_lowest_form_eV": {"r²SCAN": 1.04}}, {"hop": 4, "between_forms": ["C", "D"], "atoms_that_move_A": [["Cu", 2.52], ["Ti", 2.33], ["Cu", 0.9], ["Cu", 0.86], ["Cu", 0.85]], "Ti_at_the_top": {"height_A": 0.87, "neighbours_A": {"Cu": [2.29, 2.45, 2.5, 2.56, 2.59, 2.64, 2.64, 2.66, 2.66]}, "next_atom_beyond_those_A": 3.15, "Voronoi_volume_A3": 14.0, "Bader_charge_e": 1.37, "moment_muB": 0.0}, "top_over_its_two_ends_eV": {"r²SCAN": [0.96, 0.94]}, "top_over_the_lowest_form_eV": {"r²SCAN": 1.71}}], "lowest_route_along_[001]": {"hops_in_a_repeat": 8, "repeat_A": {"[001]": 3.58, "[2-30]": 0.0}, "highest_hop": 3, "migration_barrier_eV": {"r²SCAN": 1.04, "PBEsol": 1.04, "RPBE": 0.85}}, "lowest_route_along_[2-30]": {"hops_in_a_repeat": 15, "repeat_A": {"[001]": 1.79, "[2-30]": 6.45}, "highest_hop": 4, "migration_barrier_eV": {"r²SCAN": 1.71, "PBEsol": 1.79, "RPBE": 1.49}}}, {"defect": "Ti as an interstitial, or on a site beside an interstitial Cu atom", "searched": {"PET-MAD": {"starts": 144, "forms": 62, "paths": 583}, "r²SCAN": {"forms": 15, "paths": 15, "further_tops_looked_at": 3}}, "forms": [{"form": "A", "Ti": {"height_A": 0.0, "neighbours_A": {"Cu": [2.69, 2.69, 2.69, 2.69, 2.71, 2.71, 2.71, 2.71, 2.75, 2.75, 2.78, 2.86, 2.86, 3.22, 3.23]}, "next_atom_beyond_those_A": 3.91, "Voronoi_volume_A3": 14.3, "from_the_nearest_Cu_site_A": 0.07, "Bader_charge_e": 1.44, "moment_muB": 0.0}, "Cu_atom_farthest_off_a_site": {"height_A": 0.0, "neighbours_A": {"Cu": [2.24, 2.24, 2.41, 2.41, 2.5, 2.5, 2.5, 2.5, 2.63, 2.72, 2.72]}, "next_atom_beyond_those_A": 3.45, "Voronoi_volume_A3": 11.0, "from_the_nearest_Cu_site_A": 1.75}, "Ti_to_that_A": 5.41, "host_atoms_well_off_their_sites": 1, "over_the_lowest_form_eV": {"r²SCAN": 0.0}}, {"form": "B", "Ti": {"height_A": 0.0, "neighbours_A": {"Cu": [2.47, 2.57, 2.58, 2.65, 2.65, 2.65, 2.71, 2.71, 2.76, 2.77, 2.84, 2.85, 3.16, 3.16, 3.26]}, "next_atom_beyond_those_A": 3.84, "Voronoi_volume_A3": 13.6, "from_the_nearest_Cu_site_A": 0.25, "Bader_charge_e": 1.42, "moment_muB": -0.0}, "Cu_atom_farthest_off_a_site": {"height_A": 0.0, "neighbours_A": {"Cu": [2.24, 2.24, 2.39, 2.41, 2.41, 2.49, 2.49, 2.5], "Ti": [2.47]}, "next_atom_beyond_those_A": 2.92, "Voronoi_volume_A3": 10.9, "from_the_nearest_Cu_site_A": 1.77}, "Ti_to_that_A": 2.47, "host_atoms_well_off_their_sites": 1, "over_the_lowest_form_eV": {"r²SCAN": 0.27}}, {"form": "C", "Ti": {"height_A": 0.0, "neighbours_A": {"Cu": [2.52, 2.52, 2.55, 2.55, 2.58, 2.58, 2.58, 2.58, 2.64, 2.64, 2.66]}, "next_atom_beyond_those_A": 3.27, "Voronoi_volume_A3": 12.8, "from_the_nearest_Cu_site_A": 0.04, "Bader_charge_e": 1.4, "moment_muB": 0.0}, "Cu_atom_farthest_off_a_site": {"height_A": 0.0, "neighbours_A": {"Cu": [2.25, 2.25, 2.38, 2.4, 2.48, 2.48, 2.49, 2.49, 2.62, 2.71, 2.72]}, "next_atom_beyond_those_A": 3.46, "Voronoi_volume_A3": 10.9, "from_the_nearest_Cu_site_A": 1.74}, "Ti_to_that_A": 4.17, "host_atoms_well_off_their_sites": 1, "over_the_lowest_form_eV": {"r²SCAN": 0.7}}, {"form": "D", "Ti": {"height_A": 0.0, "neighbours_A": {"Cu": [2.32, 2.32, 2.48, 2.48, 2.59, 2.59, 2.59, 2.59, 2.65, 2.65, 2.71]}, "next_atom_beyond_those_A": 3.52, "Voronoi_volume_A3": 11.8, "from_the_nearest_Cu_site_A": 1.73, "Bader_charge_e": 1.33, "moment_muB": 0.0}, "over_the_lowest_form_eV": {"r²SCAN": 1.2}}, {"form": "E", "Ti": {"height_A": 0.0, "neighbours_A": {"Cu": [2.59, 2.66, 2.66, 2.68, 2.68, 2.75, 2.75, 2.76, 2.77, 2.81, 2.81, 2.93, 2.93, 2.97, 3.22]}, "next_atom_beyond_those_A": 3.95, "Voronoi_volume_A3": 14.4, "from_the_nearest_Cu_site_A": 0.19, "Bader_charge_e": 1.44, "moment_muB": 0.42}, "Cu_atom_farthest_off_a_site": {"height_A": 0.0, "neighbours_A": {"Cu": [2.26, 2.26, 2.42, 2.43, 2.51, 2.51, 2.54, 2.54, 2.58, 2.58]}, "next_atom_beyond_those_A": 3.48, "Voronoi_volume_A3": 11.4, "from_the_nearest_Cu_site_A": 1.74}, "Ti_to_that_A": 5.34, "host_atoms_well_off_their_sites": 2, "over_the_lowest_form_eV": {"r²SCAN": 1.58}}, {"form": "F", "Ti": {"height_A": 0.05, "neighbours_A": {"Cu": [2.6, 2.63, 2.66, 2.72, 2.72, 2.72, 2.76, 2.82, 2.84, 2.84, 2.9, 2.94, 2.97, 2.98]}, "next_atom_beyond_those_A": 3.44, "Voronoi_volume_A3": 15.1, "from_the_nearest_Cu_site_A": 0.17, "Bader_charge_e": 1.43, "moment_muB": 0.6}, "Cu_atom_farthest_off_a_site": {"height_A": 0.01, "neighbours_A": {"Cu": [2.27, 2.28, 2.34, 2.34, 2.34, 2.35, 2.36, 2.44, 2.91, 2.94], "Ti": [2.6]}, "next_atom_beyond_those_A": 3.56, "Voronoi_volume_A3": 10.3, "from_the_nearest_Cu_site_A": 1.89}, "Ti_to_that_A": 2.6, "host_atoms_well_off_their_sites": 2, "over_the_lowest_form_eV": {"r²SCAN": 1.64}}, {"form": "G", "Ti": {"height_A": 0.39, "neighbours_A": {"Cu": [2.34, 2.41, 2.52, 2.53, 2.56, 2.59, 2.6, 2.66, 2.66, 2.66, 2.82, 2.97]}, "next_atom_beyond_those_A": 3.55, "Voronoi_volume_A3": 12.4, "from_the_nearest_Cu_site_A": 1.56, "Bader_charge_e": 1.36, "moment_muB": -0.0}, "Cu_atom_farthest_off_a_site": {"height_A": 0.33, "neighbours_A": {"Cu": [2.29, 2.36, 2.42, 2.43, 2.46, 2.51, 2.55, 2.57, 2.59, 2.76], "Ti": [2.66]}, "next_atom_beyond_those_A": 3.08, "Voronoi_volume_A3": 11.4, "from_the_nearest_Cu_site_A": 1.65}, "Ti_to_that_A": 2.66, "host_atoms_well_off_their_sites": 3, "over_the_lowest_form_eV": {"r²SCAN": 1.71}}], "main_hops": [{"hop": 1, "between_forms": ["D", "B"], "atoms_that_move_A": [["Cu", 1.87], ["Ti", 1.82]], "Ti_at_the_top": {"height_A": 0.0, "neighbours_A": {"Cu": [2.35, 2.35, 2.39, 2.5, 2.5, 2.56, 2.56, 2.6]}, "next_atom_beyond_those_A": 3.05, "Voronoi_volume_A3": 12.6, "Bader_charge_e": 1.35, "moment_muB": 0.0}, "top_over_its_two_ends_eV": {"r²SCAN": [0.16, 1.09]}, "top_over_the_lowest_form_eV": {"r²SCAN": 1.36}}, {"hop": 2, "between_forms": ["one that isn't listed", "D"], "atoms_that_move_A": [["Cu", 2.51], ["Ti", 2.42], ["Cu", 0.82]], "Ti_at_the_top": {"height_A": 0.09, "neighbours_A": {"Cu": [2.31, 2.37, 2.45, 2.49, 2.57, 2.59, 2.61, 2.62, 2.7, 2.89, 2.96, 3.03]}, "next_atom_beyond_those_A": 3.55, "Voronoi_volume_A3": 12.6, "Bader_charge_e": 1.36, "moment_muB": 0.0}, "top_over_the_lowest_form_eV": {"r²SCAN": 2.0}}, {"hop": 3, "between_forms": ["C", "G"], "atoms_that_move_A": [["Cu", 2.03], ["Ti", 1.98], ["Cu", 1.63], ["Cu", 1.61], ["Cu", 1.5], ["Cu", 1.09]], "Ti_at_the_top": {"height_A": 0.36, "neighbours_A": {"Cu": [2.35, 2.41, 2.45, 2.47, 2.5, 2.56, 2.56, 2.61, 2.74, 2.75, 2.78]}, "next_atom_beyond_those_A": 3.13, "Voronoi_volume_A3": 12.1, "Bader_charge_e": 1.35, "moment_muB": -0.0}, "top_over_its_two_ends_eV": {"r²SCAN": [1.39, 0.39]}, "top_over_the_lowest_form_eV": {"r²SCAN": 2.1}}, {"hop": 4, "between_forms": ["E", "F"], "atoms_that_move_A": [["Cu", 2.38]], "Cu_at_the_top": {"height_A": 0.58, "neighbours_A": {"Cu": [2.39, 2.4, 2.46, 2.52, 2.55, 2.61, 2.68], "Ti": [2.54]}, "next_atom_beyond_those_A": 3.1, "Voronoi_volume_A3": 14.2, "Bader_charge_e": -0.07, "moment_muB": 0.01}, "top_over_its_two_ends_eV": {"r²SCAN": [0.52, 0.46]}, "top_over_the_lowest_form_eV": {"r²SCAN": 2.1}}], "lowest_route_along_[001]": {"hops_in_a_repeat": 3, "repeat_A": {"[001]": 3.58, "[2-30]": 0.0}, "highest_hop": 1, "migration_barrier_eV": {"r²SCAN": 1.36, "PBEsol": 1.36, "RPBE": 1.14}}, "lowest_route_along_[2-30]": {"hops_in_a_repeat": 9, "repeat_A": {"[001]": 1.79, "[2-30]": 6.45}, "highest_hop": 4, "migration_barrier_eV": {"r²SCAN": 2.1, "PBEsol": 2.18, "RPBE": 1.78}}}], "result": {"in the perfect crystal": {"carried_in_r²SCAN_by": "Ti in place of Cu, with one Cu vacancy", "activation_energy_eV": {"r²SCAN": 1.87, "PBEsol": 1.97, "RPBE": 1.62}}, "along [001]": {"carried_in_r²SCAN_by": "Ti in place of Cu, with one Cu vacancy", "activation_energy_eV": {"r²SCAN": 1.24, "PBEsol": 1.23, "RPBE": 1.02}}, "along [2-30]": {"carried_in_r²SCAN_by": "Ti in place of Cu, with one Cu vacancy", "activation_energy_eV": {"r²SCAN": 1.91, "PBEsol": 1.98, "RPBE": 1.66}}, "segregation_energy_eV_negative_if_bound": {"r²SCAN": -0.57, "PBEsol": -0.57, "RPBE": -0.45}, "easiest_top_over_the_lowest_state_in_the_perfect_crystal_eV": {"r²SCAN": 0.66, "PBEsol": 0.66, "RPBE": 0.57}, "easiest_direction_less_the_perfect_crystal_eV": {"r²SCAN": -0.63, "PBEsol": -0.75, "RPBE": -0.6}, "agreement": "The methods agree on the sign. In r²SCAN, PBEsol and RPBE the activation energy is lower along the boundary. They span 0.15 eV, or 20% of the largest.", "with_the_segregation_energy_counted": {"about": "That difference plus the segregation energy is the change in the activation energy of the flux of Ti, while it's dilute and in equilibrium with the perfect crystal. A strongly bound one soon fills its sites, and then gains less.", "easiest_direction_less_the_perfect_crystal_eV": {"r²SCAN": -1.21, "PBEsol": -1.32, "RPBE": -1.05}, "agreement": "The methods agree on the sign. In r²SCAN, PBEsol and RPBE that flux has a lower activation energy along the boundary. They span 0.27 eV, or 20% of the largest."}, "log10_rates": {"about": "The common logarithm of (kT/h) exp(−E/kT), per second, with that activation energy as E. The prefactor is assumed, and entropies and correlation are left out, so it may be off by a few powers of ten.", "at_100_C": {"easiest direction": {"r²SCAN": -3.9, "PBEsol": -3.7, "RPBE": -0.9, "spread": 3.0}, "perfect crystal": {"r²SCAN": -12.4, "PBEsol": -13.7, "RPBE": -9.0, "spread": 4.7}}, "at_400_C": {"easiest direction": {"r²SCAN": 3.9, "PBEsol": 3.9, "RPBE": 5.5, "spread": 1.6}, "perfect crystal": {"r²SCAN": -0.9, "PBEsol": -1.6, "RPBE": 1.0, "spread": 2.6}}}}, "structures": {"of": "Ti in place of Cu, with one Cu vacancy, at the boundary, relaxed in r²SCAN", "cell_A": [[5.3635, 6.4461, 0.0], [-5.3635, 6.4461, 0.0], [0.0, 0.0, 25.2424]], "boundary_at_z_A": 12.62, "symbols": "Cu Cu Cu Cu Cu Cu Cu Cu Cu Cu Cu Cu Cu Cu Cu Cu Cu Cu Cu Cu Cu Cu Cu Cu Cu Cu Cu Cu Cu Cu Cu Cu Cu Cu Cu Cu Cu Cu Cu Cu Cu Cu Cu Cu Cu Cu Cu Cu Cu Cu Cu Cu Cu Cu Cu Cu Cu Cu Cu Cu Cu Cu Cu Cu Cu Cu Cu Cu Cu Cu Cu Cu Cu Cu Cu Cu Cu Cu Cu Cu Cu Cu Cu Cu Cu Cu Cu Cu Cu Cu Cu Cu Cu Cu Cu Cu Cu Cu Cu Cu Cu Cu Cu Cu Cu Cu Cu Cu Cu Cu Cu Cu Cu Cu Cu Cu Cu Cu Cu Cu Cu Cu Cu Cu Cu Cu Cu Cu Cu Cu Cu Cu Cu Cu Cu Cu Cu Cu Cu Cu Cu Cu Cu Cu Cu Cu Cu Cu Ti", "lowest_form_A": [[-0.0, 8.95, 0.0], [1.79, 12.72, 0.0], [-0.0, 11.37, 1.13], [1.79, 7.45, 1.27], [1.79, 9.88, 1.74], [1.79, 9.88, 23.51], [1.79, 7.45, 23.97], [-0.0, 11.37, 24.11], [1.79, 2.5, 0.0], [3.58, 6.27, 0.0], [1.79, 4.93, 1.13], [3.58, 1.01, 1.27], [3.58, 3.43, 1.74], [3.58, 3.43, 23.51], [3.58, 1.01, 23.97], [1.79, 4.93, 24.11], [3.58, 8.95, 0.0], [5.36, 12.72, 0.0], [3.58, 11.37, 1.13], [5.36, 7.45, 1.27], [5.36, 9.88, 1.74], [5.36, 9.88, 23.51], [5.36, 7.45, 23.97], [3.58, 11.37, 24.11], [1.79, 12.38, 2.46], [-0.0, 8.43, 2.73], [-0.01, 10.85, 3.45], [1.78, 6.93, 3.83], [1.78, 9.37, 4.3], [1.79, 11.84, 4.9], [-0.01, 7.89, 5.28], [-0.02, 10.34, 5.88], [-1.78, 6.36, 6.32], [1.77, 8.86, 6.77], [1.78, 11.28, 7.38], [-0.03, 7.36, 7.76], [-0.04, 9.82, 8.41], [0.02, 12.28, 8.8], [1.76, 8.37, 9.17], [1.71, 10.78, 9.97], [-0.04, 6.77, 10.16], [0.0, 11.9, 11.37], [1.81, 7.74, 11.4], [-0.02, 6.64, 12.56], [1.79, 10.54, 12.66], [1.75, 8.16, 13.63], [0.05, 12.06, 13.92], [-0.04, 9.61, 14.3], [-0.05, 7.11, 14.97], [1.8, 11.01, 15.33], [1.77, 8.59, 15.99], [0.02, 12.52, 16.41], [-0.01, 10.05, 16.86], [-0.02, 7.56, 17.44], [1.79, 11.49, 17.86], [1.78, 9.02, 18.44], [-1.78, 6.53, 18.91], [-0.0, 10.49, 19.36], [-0.0, 8.01, 19.94], [1.79, 11.95, 20.34], [1.78, 9.46, 20.93], [1.78, 7.0, 21.41], [-0.0, 10.91, 21.79], [-0.0, 8.48, 22.51], [1.79, 12.42, 22.79], [3.57, 5.94, 2.46], [1.79, 1.99, 2.72], [1.79, 4.4, 3.45], [3.58, 0.48, 3.82], [3.58, 2.92, 4.3], [3.57, 5.4, 4.9], [1.8, 1.44, 5.27], [1.8, 3.9, 5.89], [0.01, -0.07, 6.31], [3.57, 2.41, 6.82], [3.58, 4.88, 7.38], [1.81, 0.9, 7.74], [1.84, 3.38, 8.42], [1.8, 5.84, 8.84], [3.58, 1.88, 9.35], [3.6, 4.36, 9.95], [1.81, 0.43, 10.17], [2.21, 2.75, 11.35], [1.82, 5.31, 11.37], [3.59, 1.72, 13.33], [1.81, 0.29, 12.56], [3.59, 4.25, 12.78], [1.84, 3.17, 14.29], [1.78, 5.64, 13.9], [1.85, 0.65, 14.99], [3.58, 4.63, 15.36], [3.58, 2.15, 15.9], [1.76, 6.08, 16.4], [1.81, 3.6, 16.86], [1.82, 1.11, 17.45], [3.57, 5.07, 17.86], [3.58, 2.58, 18.41], [0.01, 0.09, 18.9], [1.8, 4.04, 19.35], [1.8, 1.56, 19.95], [3.58, 5.52, 20.34], [3.58, 3.02, 20.93], [3.58, 0.56, 21.41], [1.79, 4.47, 21.79], [1.79, 2.03, 22.51], [3.58, 5.97, 22.79], [5.36, 12.38, 2.46], [3.58, 8.44, 2.72], [3.58, 10.84, 3.45], [5.36, 6.93, 3.83], [5.37, 9.37, 4.29], [5.37, 11.83, 4.91], [3.57, 7.9, 5.26], [3.58, 10.33, 5.88], [1.77, 6.38, 6.33], [5.38, 8.87, 6.76], [5.38, 11.29, 7.42], [3.57, 7.36, 7.72], [3.57, 9.83, 8.39], [3.56, 12.26, 8.81], [5.38, 8.35, 9.11], [5.41, 10.68, 10.01], [3.64, 6.88, 10.14], [3.48, 9.41, 10.99], [3.56, 11.87, 11.34], [5.42, 8.09, 11.42], [3.63, 6.76, 12.61], [5.35, 10.47, 12.64], [5.4, 8.12, 13.7], [3.57, 12.03, 13.88], [3.58, 9.59, 14.33], [3.57, 7.11, 15.03], [5.37, 11.02, 15.3], [5.39, 8.59, 16.01], [3.59, 12.49, 16.4], [3.58, 10.03, 16.87], [3.57, 7.56, 17.47], [5.36, 11.49, 17.86], [5.38, 9.02, 18.44], [1.78, 6.54, 18.9], [3.58, 10.47, 19.36], [3.58, 8.01, 19.95], [5.36, 11.95, 20.34], [5.37, 9.46, 20.94], [5.37, 7.0, 21.41], [3.58, 10.91, 21.79], [3.58, 8.48, 22.51], [5.36, 12.42, 22.79], [-0.21, 9.2, 11.34]], "top_of_the_easiest_route_A": [[0.0, 8.95, 0.0], [1.79, 12.72, 0.0], [0.0, 11.37, 1.13], [1.79, 7.45, 1.27], [1.79, 9.88, 1.74], [1.79, 9.88, 23.51], [1.79, 7.45, 23.97], [0.0, 11.37, 24.11], [1.79, 2.5, 0.0], [3.58, 6.27, 0.0], [1.79, 4.93, 1.13], [3.58, 1.01, 1.27], [3.58, 3.43, 1.74], [3.58, 3.43, 23.51], [3.58, 1.01, 23.97], [1.79, 4.93, 24.11], [3.58, 8.95, 0.0], [5.36, 12.72, 0.0], [3.58, 11.37, 1.13], [5.36, 7.45, 1.27], [5.36, 9.88, 1.74], [5.36, 9.88, 23.51], [5.36, 7.45, 23.97], [3.58, 11.37, 24.11], [1.78, 12.39, 2.46], [0.0, 8.43, 2.72], [0.01, 10.84, 3.45], [1.8, 6.92, 3.82], [1.79, 9.37, 4.3], [1.78, 11.85, 4.9], [0.02, 7.89, 5.26], [0.02, 10.33, 5.9], [-1.79, 6.39, 6.32], [1.8, 8.86, 6.81], [1.77, 11.32, 7.41], [0.04, 7.38, 7.72], [0.05, 9.83, 8.52], [0.0, 12.28, 8.91], [1.86, 8.34, 9.29], [1.91, 10.81, 9.98], [0.06, 6.9, 10.15], [-0.02, 11.5, 11.39], [0.82, 9.04, 11.37], [0.07, 6.8, 12.58], [1.97, 10.68, 12.75], [1.93, 8.16, 13.39], [0.03, 12.06, 13.87], [0.07, 9.6, 14.12], [0.07, 7.14, 15.01], [1.8, 11.05, 15.33], [1.82, 8.59, 15.9], [-0.02, 12.5, 16.4], [0.04, 10.02, 16.84], [0.04, 7.55, 17.46], [1.79, 11.5, 17.86], [1.8, 9.02, 18.41], [-1.78, 6.54, 18.92], [0.02, 10.47, 19.35], [0.02, 8.01, 19.95], [1.78, 11.96, 20.34], [1.79, 9.46, 20.93], [1.79, 7.0, 21.42], [0.0, 10.91, 21.79], [0.0, 8.48, 22.51], [1.79, 12.42, 22.79], [3.58, 5.93, 2.46], [1.78, 1.99, 2.72], [1.79, 4.4, 3.45], [3.57, 0.48, 3.82], [3.58, 2.92, 4.27], [3.58, 5.38, 4.91], [1.77, 1.44, 5.26], [1.78, 3.89, 5.88], [-0.03, -0.09, 6.34], [3.58, 2.42, 6.7], [3.6, 4.81, 7.43], [1.73, 0.91, 7.72], [1.74, 3.36, 8.38], [1.76, 5.8, 8.77], [3.57, 1.89, 9.02], [3.47, 4.23, 10.0], [1.9, 0.46, 10.15], [1.51, 2.92, 11.09], [1.69, 5.4, 11.35], [3.57, 1.67, 13.77], [1.87, 0.33, 12.59], [3.41, 4.08, 12.73], [1.74, 3.14, 14.37], [1.75, 5.6, 13.93], [1.75, 0.65, 15.03], [3.61, 4.54, 15.3], [3.58, 2.14, 16.07], [1.82, 6.05, 16.42], [1.78, 3.58, 16.89], [1.78, 1.1, 17.47], [3.59, 5.03, 17.85], [3.59, 2.57, 18.46], [-0.01, 0.08, 18.9], [1.79, 4.03, 19.36], [1.79, 1.57, 19.96], [3.58, 5.5, 20.34], [3.58, 3.01, 20.94], [3.58, 0.56, 21.42], [1.79, 4.46, 21.79], [1.79, 2.03, 22.51], [3.58, 5.97, 22.79], [5.36, 12.38, 2.46], [3.57, 8.43, 2.72], [3.57, 10.85, 3.44], [5.35, 6.92, 3.83], [5.35, 9.37, 4.29], [5.36, 11.85, 4.89], [3.56, 7.88, 5.28], [3.55, 10.35, 5.87], [1.8, 6.36, 6.31], [5.33, 8.86, 6.77], [5.35, 11.3, 7.35], [3.56, 7.33, 7.76], [3.56, 9.84, 8.36], [3.6, 12.31, 8.78], [5.3, 8.37, 9.2], [5.26, 10.8, 9.91], [3.46, 6.75, 10.17], [3.52, 9.24, 11.23], [3.65, 11.97, 11.36], [5.32, 7.53, 11.37], [3.53, 6.56, 12.57], [5.31, 10.57, 12.71], [5.32, 8.15, 13.58], [3.65, 12.1, 13.93], [3.6, 9.63, 14.37], [3.57, 7.07, 14.97], [5.37, 11.04, 15.38], [5.34, 8.58, 15.98], [3.59, 12.53, 16.42], [3.57, 10.05, 16.89], [3.57, 7.55, 17.44], [5.37, 11.5, 17.88], [5.36, 9.02, 18.44], [1.8, 6.52, 18.91], [3.57, 10.48, 19.36], [3.58, 8.01, 19.95], [5.37, 11.95, 20.35], [5.36, 9.46, 20.94], [5.36, 7.0, 21.41], [3.57, 10.92, 21.79], [3.58, 8.48, 22.51], [5.36, 12.42, 22.79], [-1.6, 8.35, 11.41]]}, "notes_on_the_results": {"doubts": ["For Ti in place of Cu, with one Cu vacancy, at the boundary: its highest hop along [2-30] moves 5 atoms at once, by 7.5 Å in all, in a cell only 8.4 Å wide, so its barrier may depend on that width.", "For Ti as an interstitial, or on a site beside an interstitial Cu atom, at the boundary: in this narrow cell it can travel through its periodic image, by a closed row of displaced atoms or by leaving a part of itself behind, which is no lone defect's route. Such forms, and the hops whose proposed paths do so, were set aside. "]}, "run_times": ["search for forms and paths on the learned potential PET-MAD, 21 runs (107 to 151 atoms): 2 to 3,021 s each on 8 vCPUs (AMD EPYC, AMD EPYC 9755, Intel Xeon).", "search for forms and paths on the learned potential PET-MAD, 3 runs (149 to 151 atoms): 2,766 to 4,336 s each on 16 vCPUs (AMD EPYC, AMD EPYC 9755, Intel Xeon).", "force constants on the learned potential PET-MAD, from which DFT's optimiser starts, 34 runs (149 to 151 atoms): 41 to 225 s each on 8 vCPUs (AMD EPYC, AMD EPYC 9755, Intel Xeon).", "r²SCAN relaxations of forms, paths and saddles in the DFT code, 37 runs (149 to 151 atoms): 17 to 305 s each on one H100.", "r²SCAN single point, with a search for lower electronic states, in the DFT code, 27 runs (107 to 151 atoms): 27 to 61 s each on one H100.", "PBEsol stresses of the perfect crystal, for its lattice, in the DFT code (1 atoms): 4 s on 16 vCPUs (AMD EPYC).", "PBEsol single point, with a search for lower electronic states, in the DFT code, 13 runs (107 to 151 atoms): 21 to 44 s each on one H100.", "RPBE stresses of the perfect crystal, for its lattice, in the DFT code (1 atoms): 5 s on 16 vCPUs (AMD EPYC).", "RPBE single point, with a search for lower electronic states, in the DFT code, 13 runs (107 to 151 atoms): 21 to 38 s each on one H100.", "r²SCAN single point, with a search for lower electronic states, in the DFT code (150 atoms): 49 s on one H200.", "PBEsol single point, with a search for lower electronic states, in the DFT code (150 atoms): 27 s on one H200.", "RPBE single point, with a search for lower electronic states, in the DFT code (150 atoms): 25 s on one H200.", "r²SCAN relaxations of forms, paths and saddles in the DFT code, 12 runs (107 to 108 atoms): 187 to 1,778 s each on 8 vCPUs (AMD EPYC, AMD EPYC 9755).", "r²SCAN single point, with a search for lower electronic states, in the DFT code, 2 runs (108 atoms): 371 to 647 s each on 16 vCPUs (AMD EPYC, Intel Xeon 6975P-C).", "PBEsol single point, with a search for lower electronic states, in the DFT code (108 atoms): 311 s on 8 vCPUs (AMD EPYC).", "RPBE single point, with a search for lower electronic states, in the DFT code (108 atoms): 339 s on 8 vCPUs (AMD EPYC)."]}